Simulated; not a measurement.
{"formula": "PbInSbBr6", "space_group": "P-31c", "property": "Mössbauer parameters", "of": {"nucleus": "121Sb"}, "method": {"name": "r²SCAN+rVV10", "program": "dft", "known_error": "In our tests its isomer shifts missed 16 measured ones by 0.5 mm/s on average, and its quadrupole couplings missed 83 measured ones of various elements, three of them Sb's, by 10% in the median."}, "notes": ["The parameters are for atoms at rest. Velocities are for the γ ray of 37.13 keV. The coupling is eQVzz, for the ground level's tabulated quadrupole moment Q of −543 mb (Stone, IAEA, INDC(NDS)-0833, 2021).", "The isomer shift is against InSb, from the density at the nucleus by a straight line that is fitted to the measured shifts of 16 sites. In our tests that line put InSb itself at +0.47 mm/s, and not at zero. How well it ranks similar crystals hasn't been tested.", "Spin–orbit coupling is left out, which can move the gradients at and beside Pb, In and Sb. In our tests it moved some heavy elements' by next to nothing, and Bi's in Bi₂Se₃ by over half.", "The remaining notes are on the crystal's structure and ground state.", "Without spin–orbit coupling, the gap in r²SCAN+rVV10 of a compound of Pb, Bi or Po can be far wider than the real one, as it is in PbTe and Bi₂Te₃.", "With spin–orbit coupling a gap in r²SCAN+rVV10 is usually too narrow, so it needn't be nearer the real one than the gap without."], "structure": {"cell": {"a": 7.47, "c": 13.626}, "sites": [["Pb", "2c", "1/3", "2/3", 0.25], ["In", "2b", 0, 0, 0], ["Sb", "2d", "2/3", "1/3", 0.25], ["Br", "12i", 0.0218, 0.3708, 0.6273]], "relaxed_in": "r²SCAN+rVV10", "starting_structure": "a calculated one from the Alexandria database"}, "values": {"sites": {"Sb": {"isomer_shift_mm_per_s": -9.7, "quadrupole_coupling_mm_per_s": -0.22, "Vzz_1e21_V_per_m2": 0.5, "asymmetry": 0, "Vzz_axis": "along c"}}}, "ground_state": {"method": "r²SCAN+rVV10", "program": "dft", "energy_above_hull_meV_per_atom": 130, "magnetic_order": "none"}, "notes_on_the_results": {"notes": ["By Löwdin's projections, Sb's valence shell holds 1.97 s and 2.12 p electrons, of which the p orbital along the axis of Vzz holds 0.70 electrons, and the two across it 0.71 each on average. These counts move charge from anions to cations, so they compare only between sites with like neighbours, and to about 0.03 electron. In our tests an imbalance of under 0.2 electron followed the gradient poorly. In a few test crystals an s electron was worth about −19 mm/s of shift, and a p electron +1."]}, "run_times": {"this_property": ["r²SCAN+rVV10 single point with electric field gradients (18 atoms, 75 k-points): 11 s on 16 vCPUs (Intel Xeon).", "r²SCAN+rVV10 single point (18 atoms, 75 k-points): 10 s on 16 vCPUs (Intel Xeon).", "Together these used 5.6 vCPU-minutes."]}}